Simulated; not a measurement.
{"formula": "Rb2TlZnCl5", "space_group": "I4/mcm", "property": "effective masses", "method": {"name": "r²SCAN+rVV10 without spin–orbit coupling or phonons, as the bare bands' conductivity masses, averaged over each edge's carriers at 300 K", "program": "The DFT code and BoltzTraP2 26.3.1", "known_error": "Without spin–orbit coupling, masses in compounds of Tl, Pb, Bi, Po or At can be far off, and in our tests on two lead chalcogenides were about four times the measured ones or more."}, "notes": ["A carrier's mass is the harmonic mean over directions.", "The distance to the next band is the least at one k-point, among the states within 0.1 eV of the edge.", "Spin–orbit coupling on its heavy atoms can change the masses markedly.", "Coordinates of k are in the reciprocal axes of the conventional cell.", "The remaining notes are on the crystal's structure and ground state.", "Without spin–orbit coupling, the gap in r²SCAN+rVV10 of a halide of Tl or Pb is typically about 10% too narrow.", "With spin–orbit coupling a gap in r²SCAN+rVV10 is usually too narrow, so it needn't be nearer the real one than the gap without."], "values": {"electron_mass_mₑ": 0.53, "electron_masses_by_direction_mₑ": {"in the ab plane": 0.86, "along c": 0.3}, "electron_density_of_states_mass_mₑ": 0.59, "effective_density_of_conduction_states_at_300_K_per_cm3": 1.1e+19, "conduction_bottom_at": "zone-boundary point k = (0, 0, 1)", "distance_to_the_next_conduction_band_eV": 0.6, "hole_mass_mₑ": 1.4, "hole_masses_by_direction_mₑ": {"in the ab plane": 20, "along c": 0.51}, "hole_density_of_states_mass_mₑ": 4.4, "effective_density_of_valence_states_at_300_K_per_cm3": 2.3e+20, "valence_top_at": "zone-boundary point k = (0, 0, 1)", "distance_to_the_next_valence_band_eV": 0.18}, "structure": {"cell": {"a": 8.634, "c": 13.851}, "sites": [["Rb", "8h", 0.158, 0.658, 0], ["Tl", "4a", 0, 0, 0.25], ["Zn", "4b", 0, 0.5, 0.25], ["Cl", "4c", 0, 0, 0], ["Cl", "16l", 0.1482, 0.6482, 0.3465]], "relaxed_in": "r²SCAN+rVV10", "starting_structure": "a calculated one from the Alexandria database"}, "ground_state": {"method": "r²SCAN+rVV10", "program": "dft", "energy_above_hull_meV_per_atom": 20, "magnetic_order": "none"}, "run_times": {"this_property": ["r²SCAN+rVV10 single point with band energies, 6 runs (18 atoms, 16 k-points): from 8 s (bands at 18 k-points) to 87 s (bands at 320 k-points) on 16 vCPUs (Intel Xeon), summing to 3.7 min.", "BoltzTraP2, band interpolation and Boltzmann transport (18 atoms, 8 bands, 412 irreducible k-points): 8 s on 4 vCPUs (AMD EPYC).", "Together these used 60 vCPU-minutes."]}}